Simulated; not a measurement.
{"formula": "FeInO", "space_group": "P4/mmm", "property": "plasma frequency and Fermi velocity", "method": {"name": "r²SCAN+rVV10", "program": "The DFT code and BoltzTraP2 26.3.1", "known_error": "In our tests on 28 metals, its plasma frequencies missed the measured ones by 13% in the median and were mostly too high, most of all in the magnets Fe and FeSn, at 1.7 and 2.6 times the measured."}, "notes": ["BoltzTraP2 interpolated the bands from 3192 irreducible k-points. The sums over the Fermi surface are at 300 K, without spin–orbit coupling, averaged over magnetic domains. The plasma frequency is Drude's, unscreened. All electrons are taken to have one mean free path λ, which isn't calculated. Correlations that make electrons heavier are left out.", "These are the figures of the magnetic order that is given, and can change much with that order.", "The remaining notes are on the crystal's structure and ground state.", "Without a U, r²SCAN+rVV10 can turn an insulating oxide or halide with moments into a metal.", "r²SCAN+rVV10 can give a metal moments that are too large, or that the real one lacks, and can choose the wrong order."], "caution": "The crystal's structure or ground state is in some doubt; see the notes after the results.", "values": {"plasma_frequency_eV": 5.08, "rms_fermi_velocity_1e5_m_per_s": 6.54, "resistivity_times_mean_free_path_1e-16_ohm_m2": 14.9, "lowest_plasma_frequency_eV": 1.7, "highest_plasma_frequency_eV": 6.11, "resistivity_times_mean_free_path_along_best_axis_1e-16_ohm_m2": 10.6, "resistivity_times_mean_free_path_along_worst_axis_1e-16_ohm_m2": 77.7}, "structure": {"cell": {"a": 2.86, "c": 6.112}, "sites": [["Fe", "1a", 0, 0, 0], ["In", "1b", 0, 0, 0.5], ["O", "1c", 0.5, 0.5, 0]], "relaxed_in": "r²SCAN+rVV10", "starting_structure": "a calculated one from the Alexandria database"}, "ground_state": {"method": "r²SCAN+rVV10", "program": "dft", "energy_above_hull_meV_per_atom": 396, "magnetic_order": "antiferromagnetic"}, "notes_on_the_results": {"notes": ["The plasma frequency is 6.11 eV in the ab plane and 1.70 along c, with a root mean square of 5.08. On their own k-mesh, these sums have 0.39 states per eV and atom at the Fermi level.", "The resistivity times λ is 10.6 × 10⁻¹⁶ Ω m² in the ab plane and 77.7 along c, with a harmonic mean of 14.9.", "The remaining notes are on the crystal's structure and ground state.", "The crystal's strongest bonds, judged by their lengths, formed layers before its relaxation, and now form a three-dimensional network.", "In its magnetic order, a distortion shifts atoms by up to 0.02 Å, which is averaged out in the structure that is given."]}, "run_times": {"this_property": ["r²SCAN+rVV10 single point with band energies, 13 runs (12 atoms, 432 k-points, spin-polarised): from 15 s (bands at 78 k-points) to 84 s (bands at 798 k-points) on 16 vCPUs, summing to 9.6 min.", "BoltzTraP2, band interpolation and Boltzmann transport, 4 runs (12 atoms, 14 bands): from 13 s (181 irreducible k-points) to 26 s (1,209 irreducible k-points) on 4 vCPUs (AMD EPYC), summing to 78 s.", "BoltzTraP2, band interpolation and Boltzmann transport (12 atoms, 14 bands, 3,192 irreducible k-points): 47 s on 32 vCPUs (AMD EPYC).", "Together these used 3.1 vCPU-hours."]}}